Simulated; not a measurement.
{"material": "ZrO2 with Ge on 6.25% of the cation sites, as a (001) film at -1% biaxial strain", "series": ["Fluorite oxides with 2 Ge on cation sites, in a cell of 32 formula units, as a (001) film at -1% strain: the host changes", "ZrO2 with 2 X on cation sites, in a cell of 32 formula units, as a (001) film at -1% strain: the element X changes", "ZrO2 with 2 Ge on cation sites, in a cell of 32 formula units, as a (001) film: the strain changes"], "method": "Plane-wave PAW DFT in our DFT code, with static nuclei, in a neutral periodic cell of 32 formula units, Zr30Ge2O64. Structures were searched with the learned potential PET-MAD, which also proposed the steps, and relaxed on r²SCAN+rVV10's forces at the k-point (¼, ¼, ¼). Values in r²SCAN, PBEsol and LDA are each relaxed again in that functional, on its own lattice, and HSE06's are single points on the r²SCAN+rVV10 structures. Energies, gaps and charges are taken on four k-points that include Γ, after a search for lower electronic states, which also tries spin in the main method, and in the others if the gap is narrow. A gap is between the last filled and the first empty level there, a defect's included. The smooth cutoff is centred at 570 eV, or 510 eV in HSE06. The film is a bulk cell with no surfaces, whose plane is held at this strain from the same composition's stress-free polar phase (positive is tensile). It can stretch and shear out of that plane. The polar phase's long axis is a, its polar and spacer layers alternate along b, and its polar axis is c. Space groups are those of the pure oxides. Each phase was tested for a plateau by relaxing its atoms further, towards 0.001 eV/Å, and then its cell if they moved, and any fall of over 0.5 meV per formula unit was kept. The cations are in one fixed quasi-random arrangement. Coordinations are Hoppe's effective ones, with their weighted bond lengths. The search for the tetragonal phase leans against forms in which Hf and Zr lose their eighth bond, and of two searches for a sevenfold phase, one that keeps it whole is preferred to one that half collapses. Each rival phase is clamped to the same plane, in the lowest of the orientations that fit it best. The polar phase has the film's named orientation, and is listed again in its own lowest one, which is the fair match for its rivals. Lattices are in the first one's axes. The orientations that are tried follow the pure phase's shape and symmetry, so with dopants or vacancies an untried one can lie lower. The other methods keep the main one's orientations, which needn't be their lowest, as the functionals differ in how far they favour a denser one. A phase that wasn't found may last in an orientation that fits less well. Two cells' levels are lined up by the mean electrostatic potential at their O atoms. There is no vibrational, surface or interface energy.", "known_errors": ["The checks against measurements give mean differences, for r²SCAN+rVV10 unless another method is named. Our marks were set beforehand. A value's is in brackets, and changes between compositions or stresses have to be within 50% of their size, with 80% going the right way.", "The polar phase's lattice constants, against measured ones of HfO2 with Ce, Y or Zr and of ZrO2: 0.6% off on 16 values (mark 1%). This met our marks.", "The HSE06 gap, against a film of Hf0.5Zr0.5O2: 6% too high on 1 value (mark 10%). This met our marks.", "The tetragonal phase's energy over the monoclinic's at 0 K, against the heats of that change in hot HfO2 and ZrO2: 28% too high on 2 values (mark 30%); the change is 98% off. This missed our marks.", "Whether the dopants with which one lab found a high remanent polarisation (Y, La, Sr, Ba, Nd, Sm and Er) favour polar over monoclinic HfO2, at 6.25%, more than those with a low one (Al, Ga, In, Mg, Co and Ni): 42 of 42 pairs go the right way. This met our marks. The order within either group wasn't tested.", "Which way HfO2's phases move with more Y, Sr, Ba, Mg or Ce, against experiment: 5 of 6 go the right way. This met our marks. The wrong one is Mg's.", "Other dopants weren't checked, nor the effects of vacancies or strain.", "VASP's r²SCAN+rVV10 differs by 6% on 23 energies (of 36 meV per formula unit on average).", "In undoped crystals, on 33 energies (of 47 meV per formula unit on average), the differences from the RPA are 6% for r²SCAN+rVV10, 33% for r²SCAN, 13% for PBEsol, 35% for LDA and 50% for HSE06.", "A doped cell's stress-free phases are searched twice, the second time harder. So a lower form may remain.", "Another quasi-random arrangement of the dopants changed 84 energies between phases by 24% on average, and 28 meV per formula unit at most."], "energy_over_the_polar_phase_meV_per_formula_unit": {"monoclinic (P2₁/c)": {"r²SCAN+rVV10": -19.1, "r²SCAN": -29.2, "PBEsol": -37.1, "LDA": -28.0, "HSE06": -39.0, "methods_agree_on_the_sign": "yes"}, "antipolar orthorhombic (Pbca)": {"r²SCAN+rVV10": 6.7, "r²SCAN": 16.0, "PBEsol": 6.3, "LDA": 0.1, "HSE06": 20.5, "methods_agree_on_the_sign": "too close to tell"}, "tetragonal (P4₂/nmc)": {"r²SCAN+rVV10": -16.9, "r²SCAN": -12.4, "PBEsol": -12.5, "LDA": -28.0, "HSE06": -12.6, "methods_agree_on_the_sign": "yes"}, "best-oriented polar": {"r²SCAN+rVV10": 0.0, "r²SCAN": 0.0, "PBEsol": 0.0, "LDA": 0.0, "HSE06": 0.0, "methods_agree_on_the_sign": "too close to tell"}}, "lowest_of_these": {"r²SCAN+rVV10": "monoclinic", "r²SCAN": "monoclinic", "PBEsol": "monoclinic", "LDA": "monoclinic or tetragonal (within 2 meV)", "HSE06": "monoclinic"}, "changes": {"from": "ZrO2 with Ge on 6.25% of the cation sites, as a (001) film at 0% biaxial strain", "the monoclinic (P2₁/c) phase's energy over that of the polar phase in the film's named orientation, in meV per formula unit": {"r²SCAN+rVV10": -8.6, "r²SCAN": -10.0, "PBEsol": -6.5, "LDA": -4.8, "HSE06": -9.9, "methods_agree_on_the_sign": "yes"}, "the antipolar orthorhombic (Pbca) phase's energy over that of the polar phase in the film's named orientation, in meV per formula unit": {"r²SCAN+rVV10": -14.1, "r²SCAN": -15.6, "PBEsol": -12.4, "LDA": -10.8, "HSE06": -16.0, "methods_agree_on_the_sign": "yes"}, "the tetragonal (P4₂/nmc) phase's energy over that of the polar phase in the film's named orientation, in meV per formula unit": {"r²SCAN+rVV10": -5.4, "PBEsol": -6.4, "LDA": -11.6, "HSE06": -4.3, "methods_agree_on_the_sign": "yes", "note": "The other case's record lists a doubt on this."}, "the best-oriented polar phase's energy over that of the polar phase in the film's named orientation, in meV per formula unit": {"r²SCAN+rVV10": 0.0, "r²SCAN": 0.0, "PBEsol": 0.0, "LDA": 0.0, "HSE06": 0.0, "methods_agree_on_the_sign": "too close to tell"}, "the polar phase's gap, in eV": {"r²SCAN+rVV10": -0.03, "r²SCAN": -0.04, "PBEsol": -0.04, "LDA": -0.03, "HSE06": -0.03, "methods_agree_on_the_sign": "too close to tell"}, "the polar phase's last filled and first empty levels, in eV": {"HSE06": [0.03, 0.0]}}, "phases": {"polar orthorhombic (Pca2₁)": {"search": "PET-MAD relaxed 17 starts, of which 17 kept this phase, and r²SCAN+rVV10 refined 2.", "r²SCAN+rVV10": {"a_b_c_A": [5.243, 4.992, 5.1], "angles_deg": [90.8, 90.0, 90.0], "volume_per_cation_site_A3": 33.37, "by_element": {"Ge": {"coordination": 5.7, "bond_A": 1.92, "bader_charge_e": 2.52}, "Zr": {"coordination": 6.6, "bond_A": 2.131, "bader_charge_e": 2.69}, "O": {"coordination": 3.2, "bond_A": 2.112, "bader_charge_e": -1.34}}, "mean_anion_shifts_from_fluorite_A": {"tetragonal_along_a": 0.374, "polar_along_c": 0.247, "antipolar_along_c": 0.269}, "mean_stress_in_the_plane_GPa": -4.1, "rms_shift_from_the_pure_phase_A": 0.13}, "r²SCAN": {"a_b_c_A": [5.265, 5.003, 5.112], "angles_deg": [90.8, 89.9, 90.0]}, "PBEsol": {"a_b_c_A": [5.226, 4.982, 5.091], "angles_deg": [90.8, 90.0, 90.0]}, "LDA": {"a_b_c_A": [5.176, 4.948, 5.054], "angles_deg": [90.8, 90.0, 90.0]}, "gap_eV": {"r²SCAN+rVV10": 4.27, "r²SCAN": 4.29, "PBEsol": 3.63, "LDA": 3.65, "HSE06": 5.41}}, "monoclinic (P2₁/c)": {"search": "PET-MAD relaxed 20 starts, of which 20 kept this phase, and r²SCAN+rVV10 refined 4.", "r²SCAN+rVV10": {"a_b_c_A": [5.243, 4.992, 5.313], "angles_deg": [97.8, 90.0, 90.0], "volume_per_cation_site_A3": 34.44, "by_element": {"Ge": {"coordination": 5.7, "bond_A": 1.927, "bader_charge_e": 2.52}, "Zr": {"coordination": 6.6, "bond_A": 2.131, "bader_charge_e": 2.68}, "O": {"coordination": 3.3, "bond_A": 2.115, "bader_charge_e": -1.33}}, "mean_stress_in_the_plane_GPa": -2.0}, "r²SCAN": {"a_b_c_A": [5.265, 5.003, 5.341], "angles_deg": [98.0, 90.0, 90.0]}, "PBEsol": {"a_b_c_A": [5.226, 4.982, 5.317], "angles_deg": [98.2, 90.0, 90.0]}, "LDA": {"a_b_c_A": [5.176, 4.948, 5.269], "angles_deg": [98.1, 90.0, 90.0]}, "gap_eV": {"r²SCAN+rVV10": 3.88, "r²SCAN": 3.91, "PBEsol": 3.3, "LDA": 3.31, "HSE06": 4.98}, "last_filled_and_first_empty_levels'_shifts_from_the_polar_phase_eV": {"HSE06": [0.06, -0.37]}}, "antipolar orthorhombic (Pbca)": {"search": "PET-MAD relaxed 18 starts, of which 18 kept this phase, and r²SCAN+rVV10 refined 2.", "r²SCAN+rVV10": {"a_b_c_A": [5.243, 4.992, 5.075], "angles_deg": [90.0, 89.4, 90.0], "volume_per_cation_site_A3": 33.2, "by_element": {"Ge": {"coordination": 5.8, "bond_A": 1.946, "bader_charge_e": 2.5}, "Zr": {"coordination": 6.8, "bond_A": 2.145, "bader_charge_e": 2.69}, "O": {"coordination": 3.3, "bond_A": 2.126, "bader_charge_e": -1.34}}, "mean_stress_in_the_plane_GPa": -0.8}, "r²SCAN": {"a_b_c_A": [5.265, 5.003, 5.085], "angles_deg": [90.0, 89.4, 90.0]}, "PBEsol": {"a_b_c_A": [5.226, 4.982, 5.067], "angles_deg": [90.0, 89.4, 90.0]}, "LDA": {"a_b_c_A": [5.176, 4.948, 5.03], "angles_deg": [90.0, 89.5, 90.0]}, "gap_eV": {"r²SCAN+rVV10": 3.85, "r²SCAN": 3.84, "PBEsol": 3.27, "LDA": 3.31, "HSE06": 4.97}, "last_filled_and_first_empty_levels'_shifts_from_the_polar_phase_eV": {"HSE06": [0.09, -0.34]}}, "tetragonal (P4₂/nmc)": {"search": "PET-MAD relaxed 17 starts, of which 17 kept this phase, and r²SCAN+rVV10 refined 1.", "r²SCAN+rVV10": {"a_b_c_A": [5.243, 4.992, 5.092], "angles_deg": [90.0, 89.4, 90.0], "volume_per_cation_site_A3": 33.31, "by_element": {"Ge": {"coordination": 4.0, "bond_A": 1.795, "bader_charge_e": 2.49}, "Zr": {"coordination": 6.4, "bond_A": 2.137, "bader_charge_e": 2.69}, "O": {"coordination": 3.0, "bond_A": 2.098, "bader_charge_e": -1.34}}, "mean_stress_in_the_plane_GPa": -2.5, "rms_shift_from_the_pure_phase_A": 0.16, "share_of_Hf_and_Zr_with_eight_bonds_of_those_that_vacancies_allow": 1}, "r²SCAN": {"a_b_c_A": [5.265, 5.003, 5.104], "angles_deg": [90.0, 89.0, 90.0]}, "PBEsol": {"a_b_c_A": [5.226, 4.982, 5.081], "angles_deg": [90.1, 89.5, 90.0]}, "LDA": {"a_b_c_A": [5.176, 4.948, 5.04], "angles_deg": [90.1, 89.7, 90.0]}, "gap_eV": {"r²SCAN+rVV10": 4.74, "r²SCAN": 4.75, "PBEsol": 4.18, "LDA": 4.19, "HSE06": 5.88}, "last_filled_and_first_empty_levels'_shifts_from_the_polar_phase_eV": {"HSE06": [-0.15, 0.33]}}, "best-oriented polar": {"search": "PET-MAD relaxed 19 starts, of which 19 kept this phase, and r²SCAN+rVV10 refined 3.", "r²SCAN+rVV10": {"a_b_c_A": [5.243, 4.992, 5.1], "angles_deg": [90.8, 90.0, 90.0], "volume_per_cation_site_A3": 33.37, "by_element": {"Ge": {"coordination": 5.7, "bond_A": 1.92, "bader_charge_e": 2.52}, "Zr": {"coordination": 6.6, "bond_A": 2.131, "bader_charge_e": 2.69}, "O": {"coordination": 3.2, "bond_A": 2.112, "bader_charge_e": -1.34}}, "mean_stress_in_the_plane_GPa": -4.1}, "r²SCAN": {"a_b_c_A": [5.265, 5.003, 5.112], "angles_deg": [90.8, 89.9, 90.0]}, "PBEsol": {"a_b_c_A": [5.226, 4.982, 5.091], "angles_deg": [90.8, 90.0, 90.0]}, "LDA": {"a_b_c_A": [5.176, 4.948, 5.054], "angles_deg": [90.8, 90.0, 90.0]}, "gap_eV": {"r²SCAN+rVV10": 4.27, "r²SCAN": 4.29, "PBEsol": 3.63, "LDA": 3.65, "HSE06": 5.41}, "last_filled_and_first_empty_levels'_shifts_from_the_polar_phase_eV": {"HSE06": [0.0, 0.0]}}, "non-polar orthorhombic (Pbcn)": {"not_found": "It wasn't found without stress, so it wasn't tried as a film."}}, "r²SCAN+rVV10_structure_of_the_polar_phase": {"cell_A": [[10.486, 0.0, 0.0], [0.0, 9.983, 0.0], [0.008, -0.142, 10.2]], "fractional_positions": {"Ge": "0.0325 0.9965 0.0106; 0.2186 0.4961 0.2664", "Zr": "0.0161 0.0091 0.4991; 0.9874 0.2341 0.2428; 0.9811 0.2386 0.7531; 0.0208 0.5094 0.0028; 0.0080 0.5035 0.5033; 0.9896 0.7425 0.2551; 0.9852 0.7476 0.7525; 0.2391 0.0090 0.2494; 0.2315 0.0052 0.7562; 0.2635 0.2519 0.0079; 0.2642 0.2392 0.5028; 0.2313 0.5109 0.7451; 0.2700 0.7375 0.0028; 0.2613 0.7357 0.4923; 0.5097 0.0112 0.9995; 0.5133 0.0079 0.4976; 0.4885 0.2508 0.2528; 0.4812 0.2449 0.7500; 0.5208 0.5131 0.9934; 0.5156 0.5065 0.4966; 0.4887 0.7406 0.2465; 0.4808 0.7415 0.7435; 0.7348 0.0079 0.2433; 0.7293 0.0106 0.7472; 0.7634 0.2430 0.9959; 0.7659 0.2394 0.4955; 0.7399 0.5073 0.2472; 0.7364 0.5129 0.7479; 0.7686 0.7519 0.0009; 0.7627 0.7435 0.4999", "O": "0.1392 0.1381 0.1260; 0.1169 0.1430 0.3770; 0.1346 0.1443 0.6318; 0.0909 0.1252 0.8858; 0.0750 0.4052 0.1830; 0.1840 0.4072 0.4244; 0.0662 0.4074 0.6751; 0.1799 0.4043 0.9186; 0.1589 0.6252 0.1369; 0.1109 0.6314 0.3756; 0.1305 0.6463 0.6256; 0.1158 0.6476 0.8813; 0.0700 0.9032 0.1657; 0.1769 0.9000 0.4156; 0.0664 0.9096 0.6740; 0.1808 0.9099 0.9367; 0.3878 0.1199 0.1296; 0.3656 0.1029 0.3780; 0.3826 0.1040 0.6281; 0.3528 0.1154 0.8795; 0.3159 0.3639 0.1861; 0.4331 0.3362 0.4335; 0.3163 0.3434 0.6769; 0.4315 0.3447 0.9312; 0.4068 0.6263 0.1073; 0.3515 0.5967 0.3526; 0.3804 0.6048 0.6138; 0.3657 0.6055 0.8665; 0.3242 0.8490 0.1732; 0.4297 0.8337 0.4283; 0.3116 0.8395 0.6739; 0.4266 0.8491 0.9158; 0.6388 0.1446 0.1236; 0.6154 0.1426 0.3720; 0.6317 0.1466 0.6225; 0.6021 0.1428 0.8747; 0.5725 0.4100 0.1726; 0.6809 0.4050 0.4218; 0.5660 0.4126 0.6777; 0.6861 0.4105 0.9210; 0.6489 0.6428 0.1233; 0.6133 0.6404 0.3727; 0.6328 0.6437 0.6216; 0.6163 0.6513 0.8718; 0.5690 0.9079 0.1720; 0.6808 0.9083 0.4232; 0.5644 0.9076 0.6720; 0.6808 0.9140 0.9285; 0.8999 0.0959 0.1020; 0.8680 0.1026 0.3648; 0.8826 0.1053 0.6171; 0.8435 0.1286 0.8564; 0.8236 0.3357 0.1762; 0.9326 0.3376 0.4222; 0.8193 0.3471 0.6684; 0.9330 0.3487 0.9278; 0.8967 0.6079 0.1292; 0.8626 0.6056 0.3780; 0.8835 0.6098 0.6276; 0.8675 0.6170 0.8784; 0.8209 0.8389 0.1834; 0.9324 0.8397 0.4302; 0.8160 0.8418 0.6800; 0.9359 0.8658 0.9306"}}, "run_times": ["one phase's search with PET-MAD, and its r²SCAN+rVV10 relaxations in our DFT code, 5 runs (96 atoms): 198 to 346 s each on 4 vCPUs (AMD EPYC).", "one phase's search with PET-MAD, and its r²SCAN+rVV10 relaxations in our DFT code, 5 runs (96 atoms): 180 to 361 s each on 8 vCPUs (AMD EPYC).", "tighter r²SCAN+rVV10 relaxations of the phases in our DFT code, 6 runs (96 atoms): 45 to 106 s each on 8 vCPUs (AMD EPYC, AMD EPYC 9755, Intel Xeon).", "one phase's r²SCAN+rVV10 relaxations in our DFT code as a clamped film, with starts and steps from PET-MAD, 5 runs (96 atoms): 210 to 434 s each on 8 vCPUs (AMD EPYC, Intel Xeon).", "r²SCAN+rVV10 single points in our DFT code, with a search for lower electronic states and Bader charges (96 atoms): 2,576 s on 8 vCPUs (Intel Xeon).", "the phases, bands and saddle relaxed again in r²SCAN, in our DFT code, with steps from PET-MAD (96 atoms): 2,158 s on 8 vCPUs (AMD EPYC).", "tighter r²SCAN relaxations of the phases in our DFT code (96 atoms): 204 s on 8 vCPUs (Intel Xeon).", "r²SCAN single points in our DFT code, with a search for lower electronic states (96 atoms): 646 s on 8 vCPUs (Intel Xeon).", "the phases, bands and saddle relaxed again in PBEsol, in our DFT code, with steps from PET-MAD (96 atoms): 3,078 s on 8 vCPUs (Intel Xeon).", "tighter PBEsol relaxations of the phases in our DFT code (96 atoms): 143 s on 8 vCPUs (Intel Xeon).", "PBEsol single points in our DFT code, with a search for lower electronic states (96 atoms): 182 s on 8 vCPUs (Intel Xeon).", "the phases, bands and saddle relaxed again in LDA, in our DFT code, with steps from PET-MAD (96 atoms): 1,468 s on 8 vCPUs (Intel Xeon).", "tighter LDA relaxations of the phases in our DFT code (96 atoms): 302 s on 8 vCPUs (Intel Xeon).", "LDA single points in our DFT code, with a search for lower electronic states (96 atoms): 377 s on 8 vCPUs (Intel Xeon).", "HSE06 single points in our DFT code, with a search for lower electronic states (96 atoms): 1,556 s on 16 vCPUs (AMD EPYC)."]}